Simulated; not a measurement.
{"property": "adsorption energy", "adsorbate": "IMe", "adsorbate_name": "1,3-dimethylimidazol-2-ylidene", "adsorbate_formula": "C5H8N2", "surface": "bare Cu₂O(111)", "series": ["Adsorption of IMe on bare oxides, changing the oxide"], "definition": "The energy of the slab with one adsorbate, less those of the relaxed clean slab and the free adsorbate, so that a negative one means binding. It has no zero-point, thermal or spin–orbit term.", "method": "Plane-wave PAW DFT, with a dipole correction and Gaussian smearing of 0.01 eV, extrapolated to none. r²SCAN+rVV10 relaxed the slabs at a cutoff of 570 eV with the Γ point. rev-vdW-DF2, RPBE-D3, HSE06-D3 and ωB97M-V are self-consistent single points on those structures, at 510 eV (570 for ωB97M-V). D3 is the dftd3 library's, with zero damping for RPBE and Becke–Johnson damping for HSE06. The free adsorbate is in a box, at Γ, relaxed from a conformer that the learned potential OrbMol chose. The DFT code's cutoffs are the middle of a smooth edge, and its single points have its search for lower electronic states. The slab's runs have no spin, and that with the adsorbate was tested for a magnetic state.", "slab": "The slab was cut from the bulk crystal, with 4 trilayers, of which the lowest 2 are held. Its back is bare and relaxed. Its cell has 32 O and 64 Cu, and one adsorbate on one side, which is 0.81 per nm².", "search": "The learned potential PET-MAD with D3 and another learned potential proposed poses from 240 starts and 48 further moves. DFT took a few steps in 10 trials, and went on to relax 5. The search was for the whole molecule, and didn't look for its reactions, whose products may lie much lower. Starts were put in contact, so a barrier may lie between the gas and a structure here.", "known_errors": "Against 25 measured energies of small molecules on bare MgO, TiO₂ and ZnO, r²SCAN+rVV10 passed our check. It missed them by 0.12 eV on average (20% of their mean), always binding too strongly, and changes between like cases by 0.08 eV (23%). The other methods' errors in the energies were 9% in rev-vdW-DF2, 17% in RPBE-D3, 24% in HSE06-D3 and 19% in ωB97M-V. In 76 adsorptions of molecules on silicon and, less often, its oxide and nitride, mostly weak ones, the mean differences from our values corrected to CCSD(T) were 8% (0.05 eV) for r²SCAN+rVV10, 10% for rev-vdW-DF2, 12% for ωB97M-V, 15% for RPBE-D3 and 17% for HSE06-D3. In 70 random cases, two searches that were at least as thorough as this one differed by over 0.05 eV in five (by up to 1.2 eV, or about 50%), and in a sixth only one of them found a minimum with the molecule whole. So a lower structure is missed in a few per cent or more. In 25 cases, 1.3 to 2 times the area moved the energy by 0.02 eV on average (1%), and 0.19 at most. In 27 cases on nine crystalline faces, a slab half as thick again moved it by 0.01 eV on average (1%) and 0.08 at most, but on rutile TiO₂(110) the thickness moved it by up to 0.3 eV (12%).", "notes": ["This is the stoichiometric face, whose singly bonded Cu have sunk sideways, 1.6 Å from their sites, and move easily. A face without them may be more stable, and wasn't tried.", "Relaxed again without the adsorbate, the slab ended 0.11 eV below its first form in r²SCAN+rVV10, and the energies count from that lower one. The search was then made again on the lowered slab, and its counts are of that second one."], "adsorption_energy_eV": {"r²SCAN+rVV10": -2.69, "rev-vdW-DF2": -2.45, "RPBE-D3": -2.73, "HSE06-D3": -2.69, "ωB97M-V": -2.61}, "agreement": "The 5 functionals agree on the sign. They span 0.28 eV, or 10% of r²SCAN+rVV10's value.", "lower_product_from_another_start": {"about": "So in r²SCAN+rVV10 the whole adsorbate is at best metastable. The barrier to this wasn't calculated and may be high, and other products may lie lower.", "binding": "It has become C5H8N2O (with O from the slab, with no bond to the surface). Within the slab 4 Cu–O bonds opened and 1 Cu–O bond formed.", "energy_from_the_same_zero_eV": {"r²SCAN+rVV10": -2.87, "rev-vdW-DF2": -2.67, "RPBE-D3": -3.17, "HSE06-D3": -2.8, "ωB97M-V": -2.3}}, "log10_of_the_desorption_rate_per_s": {"about": "Only an estimate, which takes the binding energy for the barrier. Its prefactor of 1e16 per second is assumed, and could be off by two or three powers of ten. Each 0.1 eV of error in the energy is about another, and r²SCAN+rVV10 mostly binds too strongly, so the true rate is probably higher, and may lie outside the range. A reaction may come first.", "150 °C": {"r²SCAN+rVV10": -16, "range_over_the_functionals": [-17, -13]}, "300 °C": {"r²SCAN+rVV10": -8, "range_over_the_functionals": [-8, -6]}}, "in_r²SCAN+rVV10": {"geometry": {"about": "A bond here is a distance within 0.4 Å of the sum of two covalent radii, or 0.3 Å with H.", "binding": "1 of its C is bonded to 1 Cu of the surface.", "bonds_to_the_surface": {"adsorbate C (which had bonds to 2 N) to surface Cu (which had bonds to 1 O)": {"ang": [1.89], "bond_index_ICOBI": [0.57]}}, "height_of_its_lowest_C_over_the_outermost_O_ang": 1.64, "its_most_changed_bonds_free_and_adsorbed_ang": {"C–N": [[1.383, 1.373], [1.383, 1.374], [1.446, 1.452], [1.446, 1.45]]}, "angles_free_and_adsorbed_deg": {"at its bonded C": [[101.7], [103.2]]}, "largest_move_in_the_slab_but_for_H_ang": {"Cu": 1.12}, "shortest_distance_to_its_periodic_images_ang": 5.83}, "parts_of_the_energy_eV": {"straining_the_slab": 0.69, "straining_the_adsorbate": 0.12, "between_its_periodic_images_without_the_slab": 0.01, "joining_the_two_in_those_shapes": -3.51}, "rVV10's_term_within_the_whole_eV": -0.43, "bader_charges_e": {"net_on_the_adsorbate's_atoms": 0.21, "at_its_closest_bonds_before_and_after": {"adsorbate C (which had bonds to 2 N)": [0.79, 0.8], "surface Cu (which had bonds to 1 O)": [0.33, 0.49]}}, "dipole_of_the_free_adsorbate_debye": 2.51, "shift_of_the_vacuum_level_on_adsorption_eV": -1.4, "structure": {"about": "In Å, from the slab's nearest atom, with z along the outward normal.", "cell_ang": [[11.965, 0.0, 0.0], [-5.982, 10.362, 0.0], [0.0, 0.0, 30.0]], "adsorbate": ["C 1.54 1.93 2.33", "N 0.95 0.66 2.70", "C 1.04 0.15 3.97", "C 0.39 -1.03 3.96", "N -0.09 -1.21 2.68", "C -0.86 -2.38 2.30", "C 0.26 -0.17 1.86", "H 1.86 2.44 3.24", "H 2.41 1.78 1.69", "H 0.81 2.56 1.81", "H 1.55 0.67 4.76", "H 0.21 -1.75 4.74", "H -0.27 -3.02 1.64", "H -1.10 -2.94 3.21", "H -1.78 -2.07 1.81"], "nearest_atoms_of_the_slab": ["Cu 0.00 0.00 0.00", "O -2.91 -1.10 0.18", "O 0.17 3.98 0.18", "O -0.35 -3.48 -0.80", "Cu -1.74 -2.24 -0.67", "Cu 1.41 2.90 -0.59", "O 2.78 1.65 -0.80", "Cu 1.29 -2.65 -0.50", "Cu 4.31 2.57 -0.35", "Cu 2.71 -0.17 -0.48", "Cu -0.40 -5.28 -0.42", "Cu -1.40 3.32 -0.45", "O 2.75 -1.85 0.20", "Cu -4.43 -1.83 -0.45", "Cu -2.97 0.61 -0.35", "O -0.27 0.28 -1.85", "Cu 3.14 4.65 -0.73", "Cu 0.09 5.69 -0.38"]}}, "orbital_levels_from_the_vacuum_eV": {"about": "A thin slab's edges differ from a thick crystal's, and may be those of either face. An empty level within 1.2 eV of the vacuum is left out.", "r²SCAN+rVV10": {"free_adsorbate": {"highest_filled": -5.04}, "clean_slab_on_the_mesh": {"highest_filled": -5.04, "lowest_empty": -4.18}, "with_the_adsorbate_on_the_mesh": {"highest_filled": -3.65, "lowest_empty": -2.73, "shares_of_those_on_the_adsorbate": [0.0, 0.01]}}, "HSE06": {"free_adsorbate": {"highest_filled": -5.76}, "clean_slab_on_the_mesh": {"highest_filled": -5.63, "lowest_empty": -3.61}, "with_the_adsorbate_on_the_mesh": {"highest_filled": -4.29, "lowest_empty": -2.2, "shares_of_those_on_the_adsorbate": [0.0, 0.01]}}}, "runs_below": "They are those on the slab with its adsorbate, and any that ran out of memory. The references' had like inputs, and are left out with their warnings. The first steps were stopped after six on purpose, which the DFT code can call a failure.", "run_times": ["relaxations with a learned potential, and not DFT, 2 runs (111 atoms): 49 s each on one shared H100.", "search for poses with the learned potential PET-MAD-S 1.6.0 and D3, 2 runs (111 atoms): 1,550 to 1,790 s each on 16 vCPUs (AMD EPYC).", "r²SCAN+rVV10 first steps from several poses in the DFT code, 7 runs (111 atoms): 193 to 1,626 s each on 8 vCPUs (AMD EPYC, Intel Xeon).", "r²SCAN+rVV10 relaxation, 10 runs (111 atoms): 56 to 912 s each on 8 vCPUs (AMD EPYC, Intel Xeon).", "run in the DFT code that needed more memory, 5 runs: 182 to 2,107 s each on 8 vCPUs (AMD EPYC, Intel Xeon).", "r²SCAN+rVV10 single point, 3 runs (111 atoms): 244 to 314 s each on 16 vCPUs (AMD EPYC).", "r²SCAN+rVV10 single point, 3 runs (111 atoms): 653 to 1,037 s each on 8 vCPUs (AMD EPYC, Intel Xeon).", "rev-vdW-DF2 and RPBE single points, 2 runs (111 atoms): 53 to 59 s each on 8 vCPUs (AMD EPYC).", "HSE06 single point, 2 runs (111 atoms): 632 to 1,477 s each on 8 vCPUs (AMD EPYC, Intel Xeon).", "ωB97M-V single point, 2 runs (111 atoms): 1,245 to 1,416 s each on 16 vCPUs (AMD EPYC)."]}